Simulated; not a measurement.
{"formula": "Sr4Mg3In", "space_group": "P4/mmm", "property": "optical response and colour of a metal", "method": {"name": "r²SCAN", "program": "dft", "known_error": "In our tests on 21 metals, its reflectance near 633 nm missed the measured one by 4 percentage points in the median, but by 19 to 28 in copper, TiN and AuAl₂, and in an earlier test by 38 in VN."}, "notes": ["The spectrum is that of independent particles, without local fields or spin–orbit coupling. The free electrons' damping isn't calculated, but taken as 0.1 eV. The transitions between bands are smeared by 0.1 eV, and their lifetimes, which would smooth peaks and dips, are left out.", "A reflectance is a flat surface's at normal incidence, and the colour is that of its mirror reflection in daylight. They and ε are means over polarisations. The film is free-standing and has that mean ε, and the sunlight is AM1.5G. The sphere is far smaller than the wavelength, and a value for a range is a mean over photon energy. The dip is the lowest clear local minimum from 390 to 750 nm, and its place is only rough.", "The lowest plasmon is taken as the first energy at which ε₁ rises through zero with an ε₂ under 2, or under 5 if that zero is sharp. The strongest peak of energy loss can lie far higher. Over 8 eV ε₁ often grazes zero, so the plasmon can be many eV wide, and another zero could have counted. Its energy hasn't been tested against measurement."], "structure": {"cell": {"a": 4.132, "c": 16.859}, "sites": [["Sr", "2g", 0, 0, 0.128], ["Sr", "2g", 0, 0, 0.3837], ["Mg", "1c", 0.5, 0.5, 0], ["Mg", "2h", 0.5, 0.5, 0.2547], ["In", "1d", 0.5, 0.5, 0.5]], "relaxed_in": "r²SCAN", "starting_structure": "a calculated one from the Alexandria database"}, "values": {"unscreened_plasma_energy_of_free_electrons_eV": 4.1, "least_unscreened_plasma_energy_over_polarisations_eV": 3.66, "polarisation_of_plasmon_and_onset": "across c", "lowest_plasmon_eV": 9.49, "interband_onset_eV": null, "reflectance_percent": {"450 nm": 58, "550 nm": 64, "633 nm": 56, "650 nm": 55}, "permittivity_at_633_nm": {"ε1": -5.2, "ε2": 13}, "dip_in_reflectance": {"wavelength_nm": 670, "reflectance_percent": 55}, "interband_ε2": {"0.5 eV": 62, "0.75 eV": 23, "1 eV": 13, "1.25 eV": 13, "1.5 eV": 11, "2 eV": 13, "3 eV": 4.9, "5 eV": 1.9}, "plasmonic_quality_−ε1/ε2_at_633_nm": 0.41, "colour_CIELAB": {"L*": 82, "a*": -4, "b*": 3, "C*": 5}, "sunlight_absorbed_by_an_opaque_piece_percent": 35, "daylight_through_a_10_nm_film_percent": 38, "width_of_hyperbolic_range_eV": 0.0, "absorption_of_a_small_sphere_in_water_um2_per_um3": {"400 to 700 nm": 34, "700 to 1350 nm": 8.8}, "mean_interband_ε2_from_800_to_2500_nm": 20}, "ground_state": {"method": "r²SCAN", "program": "dft", "energy_above_hull_meV_per_atom": 57, "magnetic_order": "none"}, "notes_on_the_results": {"notes": ["The free electrons' plasma energy is 4.10 eV (4.3 across c and 3.7 along c). The plasmon is given for light polarised across c, where the crystal conducts best. With the transitions between bands, the lowest plasmon lies at 9.49 eV, where that polarisation's ε₁ rises through zero and ε₂, with the free electrons' part, is 0.23.", "For light polarised across c, the ε₂ of the transitions between bands is already over 1 at 0.3 eV, the lowest energy that is looked at, so no onset is given. A clear window, in which it stays under 1 just above the plasmon, is looked for only where the plasmon lies under 5 eV.", "At 633 nm, depending on the polarisation, it reflects 55% across c and 58% along c, a contrast of 2 points by the unrounded values.", "Between 0.5 and 5 eV, a small sphere of it in water absorbs with its most prominent peak at 4.48 eV, where its cross-section for each volume is 164 μm² per μm³ and ε is −2.7 + 2.4i for the polarisation that absorbs most. The sphere's plasmon needs ε₁ near −3.5 and a small ε₂."]}, "run_times": {"this_property": ["r²SCAN single point with independent-particle optics (8 atoms, 256 k-points, 128-point k-mesh for the optics, 142 bands, k·p interpolation between the k-points): 70 s on 4 vCPUs (AMD EPYC)."]}}